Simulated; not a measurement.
{"formula": "LiY3S4", "space_group": "Pm-3m", "property": "orbital make-up of the electronic states", "method": {"name": "r²SCAN, with Löwdin's projections of the states", "program": "our DFT code", "known_error": "In our tests on 61 crystals, our DFT code and VASP agreed within 0.05 eV on a centre and 1 point on a share nine times in ten, but another choice of orbitals often changes a share by 10 to 60% of itself, and typically moves a centre by 0.1 eV, or by 0.3 for an early metal's d and 0.7 for a metal's p."}, "notes": ["Our DFT code projects the states on free atoms' orbitals, made orthogonal by Löwdin's method, and our own script averages over energy, so counts and shares are approximate.", "A shell's centre is the mean energy of the middle 80% of its filled states, over all its element's atoms, and its marks are the means around their 10% and 90% points. Its count includes its share of the bonds, so a formally empty shell has one too.", "Energies are from the Fermi level, and states are counted down to −17 eV. A shell may have gaps between its marks, so its centre is a mean and needn't be a level. Weight in a distant band can pull a mark far out, and the centre too.", "Densities of states are of both spins, and are converged to about 5%, except beside narrow peaks and in dips. Those at the Fermi level are averaged over about 0.1 eV, so beside a steep edge they take in its tail.", "The rest of the states lies in shells that aren't named, such as most elements' outer s, or in no orbital, as between the atoms. Most metals' empty p shells aren't projected on, so their neighbours' counts and shares take in part of that weight.", "The d shell of Y is wide enough to take in part of the neighbours' states, so its weight in the filled states and at the Fermi level can be too high."], "structure": {"cell": {"a": 5.489}, "sites": [["Li", "1a", 0, 0, 0], ["Y", "3c", 0, 0.5, 0.5], ["S", "1b", 0.5, 0.5, 0.5], ["S", "3d", 0.5, 0, 0]], "relaxed_in": "r²SCAN", "starting_structure": "a calculated one from the Alexandria database"}, "values": {"filled_shells": {"Y 4d": {"electrons_per_atom": 2.1, "centre_eV": null, "lower_mark_eV": null, "upper_mark_eV": -0.5}, "S 3p": {"electrons_per_atom": 4.8, "centre_eV": -4.99, "lower_mark_eV": -6.3, "upper_mark_eV": -3.7}}, "states_at_the_fermi_level_per_eV_per_atom": 0.21, "mean_states_per_eV_per_atom_in_ranges_from_the_fermi_level": {"−1.5 to 0 eV": 0.16, "−0.3 to 0 eV": 0.2, "0 to 0.3 eV": 0.23, "0 to 1.5 eV": 0.4}, "shares_at_the_fermi_level_percent": {"Y 4d": 81, "S 3p": 11, "the rest": 8}, "states_at_the_fermi_level_per_eV_per_atom_of_its_element": {"Y 4d": 0.46, "S 3p": 0.045}}, "ground_state": {"method": "r²SCAN", "program": "our DFT code", "energy_above_hull_meV_per_atom": 0, "magnetic_order": "none"}, "notes_on_the_results": {"notes": ["Part of Y 4d lies far down, among the s bands, which pull its lower mark down to −12.2 eV, and can pull its centre too, which comes out at −4.68 eV, so neither is given as a value.", "Within 1.5 eV of the Fermi level the density of states, per eV and atom and averaged over about 0.1 eV, is highest (0.71) at the upper end of that range. Within 1.5 eV of the Fermi level it is lowest (0.054) at the lower end of that range."]}, "run_times": {"this_property": ["Our DFT code, r²SCAN single point with density of states (8 atoms, 7×7×7 k-mesh, 12×12×12 k-mesh for the density of states): 19 s on 4 vCPUs (Intel Xeon)."]}}